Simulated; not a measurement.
{"formula": "MnPt6Zn5", "space_group": "Cmmm", "property": "magnetic ground state among collinear orders", "method": {"name": "r²SCAN", "program": "dft", "known_error": "On metals of V to Ni other than oxides and halides in our tests, it told rightly whether a magnet has a net moment or is an antiferromagnet in 82 of 96, made strong magnets' net moments 14% too large on average, and gave moments to 13 of 22 that have no magnetic order. Its competing phases and elements may have used any of our builds. Put on one zero, their energies agreed within 0.13 meV per atom in nine of ten, but about one magnetic run in fifty ended in another state."}, "notes": ["The moments are spins alone, and a site's is that within a sphere whose radius is about 0.4 of its atom's shortest bond.", "A label such as Pt1 counts that element's sites, in the structure's order.", "The values with spin–orbit coupling rest on a further run, with no atom moved and the spins started along c. All the others leave it out.", "Plain r²SCAN's moments in the antiferromagnetic metals that we tested were about right where the measured ones are large, but 1 to 2 μB too high where those are about 2 μB or less. Plain r²SCAN also gives moments, small or large, to many metals that have no magnetic order."], "caution": "Some of these results are doubtful; see the notes after them.", "values": {"magnetic_order": "antiferromagnetic", "kind_of_order_is_decided_in_this_method": true, "net_moment_μB_per_formula_unit": 0.0, "site_moments_μB": {"Mn": [4.05, -4.05], "Pt1": [0.09, -0.09], "Pt2": [0.04, -0.04]}, "with_spin_orbit": {"sizes_of_spin_moments_μB": {"Mn": 4.04}}, "without_it_on_the_same_k_points": {"sizes_of_spin_moments_μB": {"Mn": 4.06}}, "list_of_orders": [{"order": "the ground state's order (spins opposed in none of the Mn–Mn pairs at 4.04 Å, all at 6.40 Å and none at 6.98 Å)", "energy_meV_per_magnetic_atom": -16.7}, {"order": "spins opposed in none of the Mn–Mn pairs at 4.04 Å, none at 6.40 Å and all at 6.98 Å", "energy_meV_per_magnetic_atom": -10.5}, {"order": "parallel spins", "energy_meV_per_magnetic_atom": 0}, {"order": "spins opposed in none of the Mn–Mn pairs at 4.04 Å, all at 6.40 Å and all at 6.98 Å", "energy_meV_per_magnetic_atom": 10.2}, {"order": "spins opposed in all of the Mn–Mn pairs at 4.04 Å, half at 6.40 Å and all at 6.98 Å", "energy_meV_per_magnetic_atom": 16.7}]}, "structure": {"cell": {"a": 4.039, "b": 12.118, "c": 6.998}, "sites": [["Mn", "2a", 0, 0, 0], ["Pt", "4l", 0, 0.5, 0.2531], ["Pt", "8n", 0, 0.1673, 0.2517], ["Zn", "2d", 0, 0, 0.5], ["Zn", "4i", 0, 0.334, 0], ["Zn", "4j", 0, 0.3339, 0.5]], "relaxed_in": "r²SCAN", "starting_structure": "a calculated one from the Alexandria database"}, "ground_state": {"method": "r²SCAN", "program": "dft", "energy_above_hull_meV_per_atom": 7}, "notes_on_the_results": {"notes": ["By their coarse meshes of k-points, the list's energies can be several meV off.", "Spins are parallel out to 4.04 Å, and opposed in all of the Mn–Mn pairs at 6.39 Å and in none at 7.00 Å. The spins form alternating (010) layers, 6.1 Å apart.", "This is the lowest state found from six collinear starts. The list's distances and energies, per Mn, are from rougher runs with fewer k-points, on the structure relaxed from parallel spins. With the two compared states relaxed and with the full k-points, this state lies 9.9 meV per Mn below parallel spins. The list leaves out further states, from +17.1 up."]}}